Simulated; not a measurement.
{"formula": "Sr3Au4Si4", "space_group": "Immm", "property": "surface energy and work function", "of": {"face": "(1 1 4)", "termination": "Si, with Si at 0.27 Å and SrAu at 0.52 Å beneath it as cut"}, "method": {"name": "r²SCAN on a slab", "program": "dft", "known_error": "In our r²SCAN tests, work functions were 0.2 eV too low on average and up to 0.7 (37 faces of 16 crystals), and five elements' mean surface energies within 21% of measurement; compounds' are untested."}, "notes": ["The surface stress is rough: in our test on one face of a metal, it went from 0.8 to 1.9 N/m with the mesh and the thickness.", "The cut breaks 11.5 Sr–Au (3.29 to 3.40 Å), 11.5 Sr–Si (3.35 to 3.37 Å), 6.9 Au–Si (2.50 to 2.61 Å) and 2.3 Au–Au (3.15 Å) bonds per nm², for the two new faces together.", "The slab is bare and stoichiometric. A learned potential (PET-OMat) chose its cut and starting positions, from which r²SCAN relaxed it. A reconstruction may have been missed, and no other thickness was tried.", "The values leave out spin–orbit coupling."], "structure": {"cell": {"a": 4.383, "b": 4.517, "c": 24.735}, "sites": [["Sr", "2a", 0, 0, 0], ["Sr", "4j", 0.5, 0, 0.1477], ["Au", "4i", 0, 0, 0.2493], ["Au", "4j", 0.5, 0, 0.4035], ["Si", "4i", 0, 0, 0.4521], ["Si", "4j", 0.5, 0, 0.3032]], "relaxed_in": "r²SCAN", "starting_structure": "a calculated one from the Alexandria database", "slab": {"atoms": 44, "thickness_A": 11.2, "surface_cell": {"a": 6.29, "b": 14.19, "gamma": 78.0}}}, "values": {"surface_energy_J_per_m2": 0.78, "work_function_eV": 3.52, "tensile_surface_stress_averaged_over_directions_N_per_m": 0.2, "outer_atoms_move_out_from_slab_middle_A": {"Si": -0.07}}, "ground_state": {"method": "r²SCAN", "program": "dft", "energy_above_hull_meV_per_atom": 21, "magnetic_order": "none"}, "run_times": {"this_property": ["The learned potential PET-OMat, first guess at the structure, which DFT may not use (11 atoms): 7 s on 4 vCPUs (Intel Xeon).", "The learned potential PET-OMat, screening and relaxations of candidate slabs, 3 runs (at most 112 atoms): from 33 s (1 face) to 4.0 min (15 faces) on 16 vCPUs (Intel Xeon), summing to 5.3 min.", "r²SCAN relaxation in a fixed cell, 3 runs (cell with vacuum): from 43 s (55 atoms, 16 k-points, 6 steps) to 97 s (44 atoms, 18 k-points, 5 steps) on 16 vCPUs, summing to 3.8 min.", "r²SCAN single point, 6 runs: from 48 s (11 atoms, 1,080 k-points) to 2.3 min (44 atoms, 36 k-points, cell with vacuum) on 16 vCPUs, summing to 7.5 min.", "Together these used 4.4 vCPU-hours.", "These runs were for 3 cuts of its faces together."]}}